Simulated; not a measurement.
{"material": "amorphous SiO₂/largely crystalline HfO₂ with an oxide layer of 50% Ga and 50% Sn", "family": "dipole layers between amorphous silica and largely crystalline hafnia", "design": {"dopant": "Sn", "codopant": "Ga", "share": 50}, "added_cations_1e14_per_cm2": {"Ga": 3.63, "Sn": 3.63}, "method": "Learned potentials made this structure. NEP89 quenched the two films, and PET-MAD relaxed them, and then, with every mass set to 25 u, melted the middle of the stack at 5000 K, held it at 3200 K for 4.5 ps, cooled it to 1400 K in 9 ps and then to 100 K, and relaxed it. r²SCAN at 500 eV (PAW, Γ point, dipole correction) then relaxed it for up to 12 steps, towards 0.12 eV/Å. Atoms tagged 0 stayed where the potentials put them, and those tagged 2 moved as one body. The undoped stacks' and crystalline oxides' values were calculated beforehand in the DFT code, with the same PAW files. A threshold shift is the vacuum step of a blank, which is the same stack with a layer of HfO₂, less this stack's.", "check_against_measurements": "This method missed its check: for six elements, differences between mean shifts were 0.32 V off, where 0.25 was allowed and predicting no change gives 0.44. That supports a large change's direction, and not its size. The other quantities are unchecked. No measured shift was compared for Ga. No measured shift was compared for Sn.", "limits": "There is no silicon channel, gate metal or fixed charge, and the layer was put at the interface by hand. The potentials have no explicit long-range electrostatics. PET-MAD's energies favour large dipoles more than r²SCAN's do, so it probably exaggerates differences between layers. The slab's free faces can set its gap. The melt's height is fixed by an assumed volume for each oxide, which the added thickness mostly repeats.", "note": "This is one small glass. Its step scatters from glass to glass by 0.6 to 1.2 V, depending on the layer, so only the mean of many is a prediction. A state's shares are as the DFT code divides it among the atoms, and another division would give other shares.", "zero_of_the_shifts": "The blank only adds HfO₂ to HfO₂, which should shift nothing, yet its vacuum step lies 0.26 ± 0.05 V from that of the stack with no layer, for an unknown cause. So the zero of these shifts is unsure by about that much, and those from the blank were mostly more negative than the measured ones.", "threshold_shift_of_all_cells_V": {"mean": 0.035, "standard_error": 0.071, "cells": 122, "mean_from_the_stack_with_no_layer": 0.296}, "r2SCAN": {"vacuum_step_hafnia_less_silica_eV": -2.046, "slab_gap_eV": 2.952, "highest_filled_state_shares": {"Si": 0.03, "O": 0.96, "Hf": 0.0, "Sn": 0.0, "Ga": 0.0}, "lowest_empty_state_shares": {"Si": 0.02, "O": 0.56, "Hf": 0.02, "Sn": 0.36, "Ga": 0.04}, "threshold_shift_V": 0.251, "largest_force_left_eV_per_angstrom": 0.066, "dopants": {"Ga": {"effective_coordination_number": 3.92, "oxygen_bond_angstrom": 1.851, "share_of_its_oxygens_on_Si": 0.35, "share_of_its_oxygens_on_Hf": 0.35}, "Sn": {"effective_coordination_number": 4.51, "oxygen_bond_angstrom": 2.007, "share_of_its_oxygens_on_Si": 0.42, "share_of_its_oxygens_on_Hf": 0.32}}, "Si_O_Si_bridges": 44, "oxygens_on_one_Si": 9, "O_O_bonds": 0}, "structure_from_the_learned_potentials": {"cell_angstrom": [10.5, 10.5, 29.0], "elements": "Si O O Si O O Si O O O O O O O O O O O Si Si O Si O O O O Si Si O O Si O O Si Si O Si O Si Si O O O O Si Si O O O O O O O Si Si O O O Si Si Si O O Si O O O Si O O O Si O O O O Hf O O O O Hf O O O O Hf O O O O O O Hf O Hf O O Hf O O O O Hf Hf Hf Hf Hf O Hf Hf Hf Hf O Hf Hf Hf O Hf O O O O Hf O Hf O O O O O O O O O O Hf O O Hf O Hf O O O O O O O Sn Ga Ga O O O O Ga Sn O O Sn Sn O O O Ga", "tags": "0010011010001101100100001001101110110010011110000110110111001001011101011112112111121122221212222122122211212111212211221112211122121222112221121111111111111111111111", "positions_angstrom": [[9.808, 4.388, 6.154], [6.827, 3.411, 7.948], [9.685, 6.826, 12.061], [0.954, 9.727, 6.601], [6.502, 7.398, 5.605], [5.029, 7.007, 9.969], [2.951, 4.478, 9.298], [2.878, 5.903, 8.51], [8.345, 7.403, 9.954], [0.759, 0.532, 5.616], [5.803, 4.938, 6.157], [9.678, 7.114, 7.609], [5.82, 5.711, 15.26], [4.877, 1.159, 11.801], [9.866, 4.404, 7.769], [2.947, 8.287, 9.379], [7.644, 1.076, 11.92], [4.779, 7.23, 7.442], [6.358, 0.833, 6.589], [8.2, 10.299, 11.088], [8.28, 4.0, 5.76], [10.03, 7.358, 6.046], [0.396, 3.266, 5.661], [7.738, 0.859, 7.488], [6.095, 4.693, 10.312], [0.888, 8.255, 5.92], [6.811, 3.658, 6.351], [10.314, 8.325, 12.298], [3.192, 9.787, 11.508], [4.859, 0.7, 7.305], [0.133, 4.577, 9.164], [0.426, 8.378, 13.808], [6.442, 3.284, 12.445], [3.263, 0.778, 7.74], [5.833, 3.503, 9.208], [3.157, 4.722, 10.861], [3.914, 7.117, 8.786], [10.159, 9.804, 7.623], [6.297, 1.885, 11.588], [6.037, 6.415, 6.8], [4.265, 3.652, 8.767], [1.193, 5.303, 12.24], [6.238, 2.165, 9.994], [1.53, 3.741, 9.024], [2.854, 5.592, 12.257], [0.844, 1.93, 6.466], [7.196, 6.24, 7.959], [6.655, 10.052, 5.608], [10.175, 5.834, 5.479], [2.442, 1.792, 12.039], [0.531, 6.083, 9.745], [2.39, 1.992, 7.029], [0.943, 8.567, 11.161], [3.425, 0.84, 11.106], [7.415, 8.677, 6.002], [9.196, 9.466, 12.046], [9.761, 4.309, 10.576], [3.274, 0.957, 9.44], [9.21, 0.554, 8.135], [8.287, 7.394, 8.377], [2.192, 2.052, 13.666], [6.299, 2.237, 5.745], [8.869, 8.301, 5.358], [2.54, 8.418, 10.957], [10.222, 1.77, 7.666], [6.732, 6.147, 12.331], [6.808, 9.459, 10.866], [5.929, 4.727, 11.926], [7.6, 8.695, 7.645], [8.945, 0.289, 9.72], [2.43, 9.941, 7.269], [10.486, 5.667, 11.253], [3.667, 2.146, 17.607], [6.256, 0.119, 19.943], [4.533, 5.003, 18.113], [6.247, 8.904, 23.631], [6.408, 4.032, 17.9], [4.507, 10.211, 18.105], [2.749, 8.906, 23.632], [10.174, 9.276, 16.107], [9.707, 5.352, 19.974], [9.82, 9.334, 18.274], [5.182, 8.204, 13.6], [4.493, 6.501, 21.628], [9.711, 7.879, 19.768], [1.106, 3.18, 14.026], [4.492, 2.503, 23.204], [9.745, 6.465, 23.589], [0.995, 9.225, 21.819], [2.745, 3.652, 23.642], [8.053, 5.283, 17.92], [6.243, 1.21, 23.575], [3.119, 7.783, 19.252], [2.746, 10.34, 22.099], [0.988, 1.255, 21.619], [6.247, 10.341, 22.102], [4.491, 1.25, 21.619], [3.641, 2.592, 14.4], [9.746, 10.345, 22.105], [9.747, 8.908, 23.637], [6.042, 2.562, 19.241], [4.496, 9.223, 21.813], [7.996, 1.254, 21.623], [4.497, 7.757, 23.209], [0.97, 1.514, 19.52], [7.948, 1.437, 19.449], [0.993, 2.503, 23.209], [2.61, 3.995, 18.206], [6.24, 3.652, 23.632], [1.036, 6.718, 19.508], [8.067, 6.669, 19.416], [9.741, 4.009, 18.392], [7.998, 7.757, 23.21], [6.246, 7.768, 19.334], [6.244, 5.092, 22.108], [2.744, 5.092, 22.115], [4.583, 6.408, 19.551], [0.943, 5.303, 18.143], [0.996, 7.759, 23.214], [9.743, 1.212, 23.58], [8.046, 7.7, 14.383], [2.678, 0.043, 19.931], [5.337, 0.422, 15.418], [9.745, 5.095, 22.116], [7.999, 6.503, 21.627], [2.593, 9.384, 18.137], [9.731, 0.128, 19.934], [8.013, 10.461, 18.01], [7.996, 3.977, 21.822], [7.999, 9.226, 21.817], [2.747, 5.355, 19.976], [2.746, 6.464, 23.585], [5.613, 8.278, 16.572], [2.741, 1.21, 23.57], [0.994, 3.978, 21.827], [6.248, 6.461, 23.58], [6.334, 9.311, 18.083], [9.695, 2.636, 19.857], [4.491, 3.974, 21.817], [7.994, 2.506, 23.209], [9.743, 3.654, 23.641], [4.38, 1.339, 19.444], [6.368, 5.299, 19.946], [0.991, 6.506, 21.631], [1.853, 0.622, 14.333], [0.981, 0.133, 18.011], [4.532, 4.957, 12.731], [2.732, 2.623, 19.805], [8.132, 2.785, 17.867], [4.564, 9.168, 15.169], [6.429, 6.998, 14.199], [1.272, 4.799, 14.878], [0.867, 2.845, 17.943], [3.044, 7.164, 11.846], [10.33, 5.697, 15.555], [2.733, 5.624, 13.986], [1.123, 9.634, 15.002], [9.435, 7.445, 15.673], [0.987, 8.091, 18.038], [8.455, 7.853, 17.542], [4.278, 4.58, 14.922], [6.619, 7.545, 10.887], [2.712, 9.122, 15.986], [2.667, 4.461, 16.189], [5.568, 3.357, 16.146], [4.474, 1.864, 15.981]]}, "structure_after_r2SCAN": {"cell_angstrom": [10.5, 10.5, 29.0], "elements": "Si O O Si O O Si O O O O O O O O O O O Si Si O Si O O O O Si Si O O Si O O Si Si O Si O Si Si O O O O Si Si O O O O O O O Si Si O O O Si Si Si O O Si O O O Si O O O Si O O O O Hf O O O O Hf O O O O Hf O O O O O O Hf O Hf O O Hf O O O O Hf Hf Hf Hf Hf O Hf Hf Hf Hf O Hf Hf Hf O Hf O O O O Hf O Hf O O O O O O O O O O Hf O O Hf O Hf O O O O O O O Sn Ga Ga O O O O Ga Sn O O Sn Sn O O O Ga", "tags": "0010011010001101100100001001101110110010011110000110110111001001011101011112112111121122221212222122122211212111212211221112211122121222112221121111111111111111111111", "positions_angstrom": [[9.808, 4.388, 6.154], [6.827, 3.411, 7.948], [9.675, 6.754, 11.927], [0.954, 9.727, 6.601], [6.502, 7.398, 5.605], [4.996, 7.004, 9.999], [2.944, 4.462, 9.254], [2.878, 5.903, 8.51], [8.236, 7.446, 9.961], [0.759, 0.532, 5.616], [5.803, 4.938, 6.157], [9.678, 7.114, 7.609], [5.88, 5.603, 15.134], [4.824, 1.089, 11.759], [9.866, 4.404, 7.769], [2.94, 8.318, 9.285], [7.605, 1.055, 11.915], [4.779, 7.23, 7.442], [6.358, 0.833, 6.589], [8.143, 10.311, 11.018], [8.28, 4.0, 5.76], [10.03, 7.358, 6.046], [0.396, 3.266, 5.661], [7.738, 0.859, 7.488], [6.139, 4.662, 10.238], [0.888, 8.255, 5.92], [6.811, 3.658, 6.351], [10.247, 8.275, 12.042], [3.138, 9.734, 11.484], [4.859, 0.7, 7.305], [0.15, 4.489, 9.145], [0.491, 8.252, 13.506], [6.372, 3.238, 12.408], [3.263, 0.778, 7.74], [5.828, 3.47, 9.185], [3.089, 4.67, 10.83], [3.914, 7.117, 8.786], [10.159, 9.804, 7.623], [6.244, 1.835, 11.564], [6.037, 6.415, 6.8], [4.265, 3.652, 8.767], [1.17, 5.236, 12.269], [6.183, 2.117, 9.971], [1.552, 3.687, 8.958], [2.848, 5.604, 12.16], [0.844, 1.93, 6.466], [7.196, 6.24, 7.959], [6.655, 10.052, 5.608], [10.175, 5.834, 5.479], [2.332, 1.732, 11.811], [0.552, 5.986, 9.742], [2.39, 1.992, 7.029], [0.845, 8.606, 10.902], [3.4, 0.779, 11.024], [7.415, 8.677, 6.002], [9.121, 9.419, 11.954], [9.799, 4.184, 10.557], [3.274, 0.911, 9.399], [9.21, 0.554, 8.135], [8.287, 7.394, 8.377], [2.174, 1.985, 13.427], [6.299, 2.237, 5.745], [8.869, 8.301, 5.358], [2.448, 8.423, 10.821], [10.222, 1.77, 7.666], [6.913, 6.019, 12.252], [6.754, 9.522, 10.713], [6.019, 4.712, 11.837], [7.6, 8.695, 7.645], [8.959, 0.348, 9.721], [2.43, 9.941, 7.269], [10.481, 5.551, 11.225], [3.831, 1.784, 17.097], [6.399, -0.308, 19.377], [4.669, 4.595, 17.642], [6.395, 8.487, 23.089], [6.568, 3.691, 17.398], [4.688, 9.803, 17.488], [2.896, 8.49, 23.091], [10.258, 9.133, 15.716], [9.818, 4.95, 19.446], [9.964, 8.991, 17.808], [5.451, 8.018, 12.998], [4.641, 6.084, 21.086], [9.862, 7.475, 19.238], [1.051, 3.033, 13.851], [4.639, 2.087, 22.662], [9.893, 6.048, 23.047], [1.143, 8.809, 21.277], [2.893, 3.235, 23.1], [8.207, 4.944, 17.382], [6.39, 0.794, 23.033], [3.249, 7.359, 18.668], [2.893, 9.924, 21.557], [1.135, 0.839, 21.078], [6.395, 9.925, 21.56], [4.639, 0.834, 21.077], [3.657, 2.552, 13.993], [9.894, 9.929, 21.563], [9.895, 8.492, 23.095], [6.188, 2.17, 18.721], [4.644, 8.807, 21.271], [8.143, 0.838, 21.081], [4.645, 7.341, 22.667], [1.125, 1.131, 19.0], [8.066, 1.084, 18.922], [1.14, 2.087, 22.667], [2.746, 3.609, 17.761], [6.388, 3.235, 23.09], [1.183, 6.347, 18.966], [8.2, 6.29, 18.884], [9.881, 3.628, 17.864], [8.146, 7.341, 22.668], [6.326, 7.349, 18.646], [6.391, 4.675, 21.566], [2.892, 4.676, 21.573], [4.723, 6.019, 19.026], [1.064, 4.924, 17.652], [1.144, 7.343, 22.672], [9.891, 0.796, 23.038], [8.15, 7.672, 14.036], [2.87, -0.395, 19.384], [5.375, 0.336, 14.611], [9.893, 4.678, 21.574], [8.146, 6.087, 21.085], [2.765, 8.993, 17.591], [9.891, -0.258, 19.426], [8.168, 10.151, 17.485], [8.144, 3.561, 21.28], [8.147, 8.81, 21.275], [2.878, 4.961, 19.459], [2.893, 6.048, 23.044], [5.887, 8.229, 15.682], [2.889, 0.793, 23.028], [1.142, 3.562, 21.285], [6.396, 6.045, 23.038], [6.552, 8.929, 17.454], [9.834, 2.239, 19.318], [4.638, 3.558, 21.275], [8.141, 2.089, 22.667], [9.89, 3.238, 23.1], [4.55, 0.912, 18.891], [6.526, 4.914, 19.406], [1.139, 6.09, 21.09], [1.988, 0.541, 14.14], [1.172, -0.24, 17.505], [4.595, 5.036, 12.575], [2.896, 2.192, 19.315], [8.256, 2.436, 17.352], [4.606, 9.107, 14.424], [6.539, 6.943, 14.161], [1.34, 4.692, 14.551], [1.023, 2.466, 17.447], [2.898, 7.174, 11.737], [10.376, 5.527, 15.213], [2.816, 5.65, 13.861], [1.223, 9.523, 14.661], [9.62, 7.305, 15.173], [1.117, 7.726, 17.477], [8.498, 7.598, 17.061], [4.38, 4.47, 14.634], [6.521, 7.621, 11.027], [2.867, 8.833, 15.416], [2.766, 4.218, 15.83], [5.713, 3.11, 15.633], [4.556, 1.678, 15.425]]}, "run_times": ["melt and quench of 2 cells with the learned potential PET-MAD, 64 runs (166 atoms): 2,485 to 5,979 s each on 4 vCPUs (AMD EPYC, Intel Xeon).", "r²SCAN relaxation, 128 runs (166 atoms): 150 to 1,558 s each on 16 vCPUs (AMD EPYC, Intel Xeon).", "HSE06 single point, 4 runs (166 atoms): 434 to 637 s each on 16 vCPUs (AMD EPYC)."]}